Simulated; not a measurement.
{"formula": "CuUCl6", "space_group": "Cm", "property": "effective masses", "method": {"name": "r²SCAN+rVV10 without spin–orbit coupling or phonons, as the bare bands' conductivity masses, averaged over each edge's carriers at 300 K", "program": "The DFT code and BoltzTraP2 26.3.1"}, "notes": ["A carrier's mass is the harmonic mean over directions.", "The distance to the next band is the least at one k-point, among the states within 0.1 eV of the edge.", "The moments are held in their order, which a real crystal may have lost at 300 K. Another order, even of nearly the same energy, can halve or double a heavy mass.", "Values are capped at 50 mₑ. A heavier mass is only rough, and the interpolation's noise can make it far too light.", "In reality an actinide's 5f bands are much changed by spin–orbit coupling and by correlation, which are left out, so the figures for any edge that is made of them are only a rough guide.", "The remaining notes are on the crystal's structure and ground state.", "r²SCAN binds monovalent Cu in halides too weakly against divalent Cu and the metal, by 0.3 to 0.5 eV for each Cu atom in our tests against measurement. So it makes the real CuCl, CuBr and CuI unstable, and halides with less Cu too stable.", "A partly filled 5f shell has several states in r²SCAN, and a calculation can end in one that is up to 0.1 eV per atom above the lowest, with another gap and another ranking of the magnetic orders. In our tests against measurement, r²SCAN bound uranium's fluorides and chlorides too strongly, by 0.06 to 0.24 eV per atom, and most at its highest valences.", "The ground state's moments on uranium are the spins alone, without the orbital moments that spin–orbit coupling brings. The real moments on uranium, and their order, may be quite different, or they may vanish.", "r²SCAN puts the filled 5f levels of uranium too high and the empty ones too low, so the real gap may be much wider than r²SCAN's, as it was by 1.5 to 2 eV in our tests of three dioxides.", "With spin–orbit coupling a gap in r²SCAN+rVV10 is usually too narrow, so it needn't be nearer the real one than the gap without.", "r²SCAN+rVV10 can choose the wrong magnetic order, or give one to a crystal that really has none."], "caution": "Some of these results are doubtful; see the notes after them.", "structure": {"cell": {"a": 6.331, "b": 10.976, "c": 6.046, "beta": 92.71}, "sites": [["Cu", "2a", 0, 0, 0], ["U", "2a", 0.3158, 0, 0.6007], ["Cl", "2a", -0.0379, 0, 0.3662], ["Cl", "2a", 0.6426, 0, 0.8651], ["Cl", "4b", -0.0416, 0.3381, 0.3639], ["Cl", "4b", 0.1493, 0.1638, 0.8481]], "relaxed_in": "r²SCAN+rVV10", "starting_structure": "a guess, made by putting other elements into another crystal's structure, and relaxing or resizing it with learned potentials"}, "values": {"electron_mass_mₑ": 34, "electron_masses_by_direction_mₑ": {"along a": 12, "along b": "over 50", "normal to the ab plane": "over 50"}, "electron_mass_within_layers_mₑ": 25, "electron_density_of_states_mass_mₑ": 17, "effective_density_of_conduction_states_at_300_K_per_cm3": 1.8e+21, "distance_to_the_next_conduction_band_of_its_spin_eV": 0.11, "hole_mass_mₑ": 44, "hole_masses_by_direction_mₑ": {"along a": 33, "along b": 42, "normal to the ab plane": "over 50"}, "hole_mass_within_layers_mₑ": 45, "hole_density_of_states_mass_mₑ": 16, "effective_density_of_valence_states_at_300_K_per_cm3": 1.7e+21, "distance_to_the_next_valence_band_of_its_spin_eV": 0.02}, "ground_state": {"method": "r²SCAN+rVV10", "program": "dft", "energy_above_hull_meV_per_atom": 1, "magnetic_order": "antiferromagnetic", "kind_of_order_is_decided_in_this_method": false}, "notes_on_the_results": {"notes": ["Electrons: 12.5 mₑ along a, 150 along b and 1200 normal to the ab plane, with a harmonic mean of 34.2. Within the layers the mass runs from 12.5 mₑ along a to 1200 normal to the ab plane, with a harmonic mean of 24.7, or 20.0 with the heavier counted as 50. Their density-of-states mass, with all bands and valleys, is 17.0 mₑ. At the edge's own wavevector, the next band of its spin lies 0.18 eV higher. Among the states within 0.1 eV of the edge, that vertical distance falls to about 0.11 eV.", "Holes: 33.4 mₑ along a, 42.2 along b and 68 normal to the ab plane, with a harmonic mean of 43.9. Within the layers the mass runs from 33.4 mₑ along a to 68 normal to the ab plane, with a harmonic mean of 44.7, or 40.0 with the heavier counted as 50. Their density-of-states mass, with all bands and valleys, is 16.4 mₑ. At the edge's own wavevector, the next band of its spin lies 0.08 eV lower. Among the states within 0.1 eV of the edge, that vertical distance falls to about 0.02 eV.", "The gap of these bands, 1.30 eV, is well under HSE06's, 2.54, so their edges may be other states than the real ones, or have other shapes.", "The magnetic cell is twice as large as the crystal's primitive cell. That folds the bands, so the next band can be the same one, brought from another wavevector.", "The remaining notes are on the crystal's structure and ground state.", "The crystal's relaxation moved far from the starting structure.", "The magnetic order is undecided, since the lowest states are too close to rank with confidence.", "The gap depends on the order: in r²SCAN+rVV10 and on the same k-points, another state, with a net moment of 1.0 μB per formula unit, has a gap that is 0.10 eV narrower."], "on_the_method": {"known_error": "We have no test on magnets or on bands as narrow as its electrons' and holes', whose masses depend strongly on the functional, and whose real carriers often hop as small polarons."}}, "run_times": {"this_property": ["r²SCAN+rVV10 single point with band energies, 5 runs (16 atoms, 96 k-points, spin-polarised): from 25 s (bands at 2 k-points) to 2.5 min (bands at 320 k-points) on 16 vCPUs (Intel Xeon), summing to 6.3 min.", "BoltzTraP2, band interpolation and Boltzmann transport (16 atoms, 36 bands, 49 irreducible k-points): 10 s on 4 vCPUs (AMD EPYC).", "Together these used 1.7 vCPU-hours."]}}